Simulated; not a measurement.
{"formula": "LaNi4Pd8", "space_group": "I4/mmm", "property": "relaxed structure and formation energy", "method": {"name": "r²SCAN", "program": "dft", "known_error": "On magnetic metals in our tests, it missed measured formation enthalpies by 0.08 eV per atom and volumes by 2% on average. Its competing phases and elements may have used any of our builds. Put on one zero, their energies agreed within 0.13 meV per atom in nine of ten, but about one magnetic run in fifty ended in another state."}, "notes": ["A learned potential took the relaxation's first steps, and DFT finished it. No distortion of lower symmetry was looked for, except any that an order of spins or orbitals brings, so the crystal may be unstable against one.", "The hull is built from a list of measured and predicted phases of these elements, in the same method. Most of those were relaxed by a learned potential and then loosely by DFT, which in a few left the potential's cell as it was.", "In our tests the cohesive energies of 22 transition metals missed by 0.4 eV per atom on average, and a compound carries its elements' errors in proportion.", "The states at the Fermi level are averaged over about 0.1 eV.", "A label such as Pd1 counts that element's sites, in the structure's order.", "The formation energy is relative to double hcp La, ferromagnetic fcc Ni and fcc Pd (ferromagnetic in r²SCAN, unlike the real metal; the moments lower that metal by about 10 meV per Pd atom).", "Our list of phases has no other structure of this formula, so none was compared.", "r²SCAN can give a metal moments that are too large, or that the real one lacks, and can choose the wrong order."], "structure": {"cell": {"a": 8.823, "c": 5.015}, "sites": [["La", "2a", 0, 0, 0], ["Ni", "8f", 0.25, 0.25, 0.25], ["Pd", "8i", 0.3469, 0, 0], ["Pd", "8j", 0.278, 0.5, 0]], "relaxed_in": "r²SCAN", "before_relaxation": {"source": "a calculated one from the Alexandria database", "space_group": "I4/mmm", "cell": {"a": 8.913, "c": 5.041}, "sites": [["La", "2a", 0, 0, 0], ["Ni", "8f", 0.25, 0.25, 0.25], ["Pd", "8i", 0.3469, 0, 0], ["Pd", "8j", 0.2794, 0.5, 0]]}}, "values": {"formation_energy_eV_per_atom": -0.254, "energy_above_hull_meV_per_atom": 27, "cohesive_energy_eV_per_atom": 4.51, "band_gap_eV": 0.0, "states_at_fermi_level_per_eV_per_atom": 0.73, "unenhanced_sommerfeld_coefficient_mJ_per_K2_per_mol_of_atoms": 1.73, "density_g_per_cm3": 10.42, "volume_Å3_per_atom": 15.01, "magnetic_order": "ferromagnetic", "kind_of_order_is_decided_in_this_method": true, "net_moment_μB_per_formula_unit": 4.63, "dimensions_of_bonding": 3, "is_polar": false, "nearest_neighbours_Å": {"Ni–Ni": 2.51, "Ni–Pd": 2.55, "La–Pd": 3.06}, "neighbours": {"La": "12 Pd (4 at 3.06 and 8 at 3.18 Å) and 8 Ni at 3.36 Å", "Ni": "2 Ni at 2.51 Å, 8 Pd (4 at 2.55 and 4 at 2.68 Å) and 2 La at 3.36 Å [icosahedron]", "Pd1": "4 Ni at 2.68 Å, 9 Pd (5 at 2.70 to 2.80 and 4 at 3.15 Å) and 1 La at 3.06 Å", "Pd2": "4 Ni at 2.55 Å, 6 Pd (2 at 2.74, 2 at 2.77 and 2 at 2.80 Å) and 2 La at 3.18 Å [distorted icosahedron]"}, "lowest_mixture_of_other_formulas": [{"formula": "LaPd5", "space_group": "P6/mmm", "share_of_atoms": 0.462, "formation_energy_eV_per_atom": -0.594, "structure_is_from": "the Materials Project"}, {"formula": "NiPd3", "space_group": "P4/mmm", "share_of_atoms": 0.308, "formation_energy_eV_per_atom": -0.023, "structure_is_by_analogy": true}, {"formula": "Ni", "share_of_atoms": 0.231}], "energy_above_that_mixture_meV_per_atom": 27}, "notes_on_the_results": {"notes": ["The relaxed crystal is itself among the listed phases, one from Alexandria."]}, "run_times": {"relaxation_and_ground_state": ["The learned potential PET-OMat, first guess at the structure, which DFT may not use (13 atoms): 7 s on 4 vCPUs (AMD EPYC).", "r²SCAN single point, 3 runs (13 atoms): from 11 s (45 k-points, spin-polarised) to 71 s (256 k-points, spin-polarised, light settings) on 4 vCPUs, summing to 99 s.", "r²SCAN single point, 12 runs (spin-polarised): from 13 s (13 atoms, 500 k-points) to 3.4 min (26 atoms, 128 k-points, light settings) on 16 vCPUs, summing to 19 min.", "r²SCAN relaxation, 3 runs (spin-polarised): from 21 s (13 atoms, 180 k-points, 4 steps) to 2.2 min (26 atoms, 90 k-points, 5 steps) on 16 vCPUs (Intel Xeon), summing to 4.3 min.", "r²SCAN single point, 2 runs (spin-polarised, light settings): 27 s (26 atoms, 128 k-points) and 10 min (13 atoms, 256 k-points) on 16 vCPUs.", "r²SCAN single point with band energies (13 atoms, 640 k-points, bands at 140 k-points, spin-polarised): 48 s on 16 vCPUs (Intel Xeon).", "Together these used 9.6 vCPU-hours."]}}